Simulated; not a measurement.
{"formula": "Sm5As2O10Cl", "space_group": "C2/m", "property": "relaxed structure and formation energy", "method": {"name": "r²SCAN", "program": "our DFT code", "known_error": "On compounds of trivalent lanthanides with 4f in the core in our tests, it missed measured volumes by 1.5% and five formation enthalpies by 0.1 eV per atom on average. Its competing phases and elements may have used any of our builds. Put on one zero, their energies agreed within 0.13 meV per atom in nine of ten, but about one magnetic run in fifty ended in another state."}, "notes": ["A learned potential took the relaxation's first steps, and DFT finished it. No distortion of lower symmetry was looked for, except any that an order of spins or orbitals brings, so the crystal may be unstable against one.", "The hull is built from a list of measured and predicted phases of these elements, in the same method. Most of those were relaxed by a learned potential and then loosely by DFT, which in a few left the potential's cell as it was.", "A label such as Sm1 counts that element's sites, in the structure's order.", "Our list of phases has no other structure of this formula, so none was compared.", "Sm is calculated as trivalent, with its 4f electrons held in the core, so their moment and levels are left out. Its PAW file is pslibrary's, regenerated with an added f projector that was set by agreement with VASP.", "Holding 4f in the core leaves false steps in formation energy from one lanthanide to the next. In our tests against measurement, and relative to La₂O₃, the sesquioxides in plain r²SCAN are bound too weakly by 0.4 eV for each Pr, 0.25 for Nd and 0.1 for Sm, and too strongly by up to 0.1 for Tb to Er and 0.2 for Tm. Gd's and Lu's, with 4f in the valence, are 0.15 and 0.2 too weak on that scale. The steps are smaller in alloys. The energy above the hull mostly cancels these steps. A frozen 4f shell overstates the lanthanides' contraction. In our r²SCAN tests against measured cells, insulators' volumes were typically 2% too large with Pr or Nd and 1 to 2% too small with Dy to Tm, against 0.5% too large with Y, La or Lu. Sm's empty 4f level may really lie below the conduction band, and narrow the gap.", "The gap in r²SCAN is usually too narrow, unless a real 4f level lies inside it."], "values": {"formation_energy_eV_per_atom": -3.104, "energy_above_hull_meV_per_atom": 0, "band_gap_eV": 3.69, "gap_is_direct": false, "least_direct_gap_eV": 3.75, "density_g_per_cm3": 6.6, "volume_Å3_per_atom": 15.34, "magnetic_order_without_4f_moments": "none", "dimensions_of_bonding": 3, "is_polar": false, "nearest_neighbours_Å": {"As–O": 1.76, "Sm–O": 2.26, "As–Cl": 3.18}, "neighbours": {"Sm1": "8 O (4 at 2.40 and 4 at 2.49 Å) [SmO₈ cube]", "Sm2": "6 O (2 at 2.31, 2 at 2.33 and 2 at 2.48 Å) and 1 Cl at 3.42 Å", "Sm3": "6 O at 2.26 to 2.50 Å and 2 Cl at 3.37 Å", "As": "3 O (1 at 1.76 and 2 at 1.80 Å) [AsO₃ trigonal pyramid]", "O1": "1 As at 1.76 Å and 2 Sm at 2.31 and 2.50 Å", "O2": "4 Sm at 2.26 to 2.40 Å", "O3": "1 As at 1.80 Å and 3 Sm (1 at 2.46, 1 at 2.48 and 1 at 2.49 Å)", "Cl": "2 As at 3.18 Å and 6 Sm (4 at 3.37 and 2 at 3.42 Å)"}, "shortest_distances_of_other_pairs_Å": {"Sm–As": 3.33, "Sm–Sm": 3.62}, "lowest_mixture_of_other_formulas": [{"formula": "Sm5As4O12Cl3", "space_group": "P2/c", "share_of_atoms": 0.444, "formation_energy_eV_per_atom": -2.711, "structure_is_by_analogy": true}, {"formula": "Sm2O3", "space_group": "Ia-3", "share_of_atoms": 0.407, "formation_energy_eV_per_atom": -3.729, "structure_is_from": "the Materials Project"}, {"formula": "SmAsO4", "space_group": "I4_1/amd", "share_of_atoms": 0.133, "formation_energy_eV_per_atom": -2.601, "structure_is_from": "the Materials Project"}, {"formula": "As", "share_of_atoms": 0.015}], "energy_above_that_mixture_meV_per_atom": -33}, "structure": {"cell": {"a": 12.274, "b": 5.624, "c": 8.914, "beta": 116.14}, "sites": [["Sm", "2a", 0, 0, 0], ["Sm", "4i", 0.2543, 0, 0.8734], ["Sm", "4i", 0.5003, 0, 0.2925], ["As", "4i", 0.2151, 0, 0.3927], ["O", "4i", 0.361, 0, 0.4009], ["O", "8j", 0.12, 0.2532, 0.9143], ["O", "8j", 0.1416, 0.2352, 0.2456], ["Cl", "2c", 0, 0, 0.5]], "relaxed_in": "r²SCAN", "before_relaxation": {"source": "a guess, made by putting other elements into another crystal's structure, and relaxing or resizing it with learned potentials", "space_group": "C2/m", "cell": {"a": 12.308, "b": 5.612, "c": 8.944, "beta": 116.31}, "sites": [["Sm", "2a", 0, 0, 0], ["Sm", "4i", 0.256, 0, 0.8766], ["Sm", "4i", 0.499, 0, 0.2921], ["As", "4i", 0.2143, 0, 0.3934], ["O", "4i", 0.3628, 0, 0.4045], ["O", "8j", 0.1202, 0.2526, 0.9136], ["O", "8j", 0.141, 0.2378, 0.2437], ["Cl", "2c", 0, 0, 0.5]]}}, "notes_on_the_results": {"notes": ["Through its 8 O, Sm1 shares edges with 10 Sm and 2 As. Through its 6 O and 1 Cl, Sm2 shares edges with 9 Sm, and corners with 3 Sm and 2 As. Through its 6 O and 2 Cl, Sm3 shares a face with 1 Sm, edges with 6 Sm, and corners with 6 Sm and 4 As. Through its 3 O, As shares an edge with 1 Sm, and corners with 6 Sm.", "The formation energy is relative to rhombohedral Sm, black As (not its usual form), O₂ molecules and Cl₂ molecules.", "The relaxed crystal is itself among the listed phases, one built by analogy with a form of Nd₅As₂O₁₀Cl.", "No moments survive from a start with parallel spins.", "The band gap is indirect, from the zone-boundary point k = (0.5, 0.5, 0) to Γ. The least direct gap lies at Γ. Here k is in the reciprocal axes of the conventional cell."]}, "run_times": {"relaxation_and_ground_state": ["The learned potential PET-OMat, first guess at the structure, which DFT may not use (18 atoms): 7 s on 4 vCPUs (Intel Xeon).", "Our DFT code, r²SCAN single point (18 atoms, 36 k-points, spin-polarised): 31 s on 4 vCPUs (Intel Xeon).", "Our DFT code, r²SCAN single point (18 atoms, 160 k-points): 17 s on 16 vCPUs (Intel Xeon).", "Our DFT code, r²SCAN relaxation (18 atoms, 36 k-points, 6 steps): 14 s on 16 vCPUs (Intel Xeon).", "Our DFT code, r²SCAN single point with band energies (18 atoms, 36 k-points, bands at 78 k-points): 15 s on 16 vCPUs (Intel Xeon).", "Our DFT code, r²SCAN single point with band energies, 2 runs (18 atoms, 36 k-points): 18 s (bands at 15 k-points) and 21 s (bands at 27 k-points) on 4 vCPUs (Intel Xeon).", "Together these used 17 vCPU-minutes."]}}